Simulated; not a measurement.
{"formula": "C10H8Cl2Cu2N2", "space_group": "P-1", "property": "effective masses", "method": {"name": "r²SCAN+rVV10 without spin–orbit coupling or phonons, as the bare bands' conductivity masses, averaged over each edge's carriers at 300 K", "program": "The DFT code and BoltzTraP2 26.3.1"}, "notes": ["A carrier's mass is the harmonic mean over directions.", "The distance to the next band is the least at one k-point, among the states within 0.1 eV of the edge.", "A density-of-states mass gives the effective density of states at 300 K, and can lie under the conductivity mass where a band isn't parabolic.", "Values are capped at 50 mₑ. A heavier mass is only rough, and the interpolation's noise can make it far too light.", "Coordinates of k are in the reciprocal axes of the conventional cell.", "The remaining notes are on the crystal's structure and ground state.", "r²SCAN binds monovalent Cu in halides too weakly against divalent Cu and the metal, by 0.3 to 0.5 eV for each Cu atom in our tests against measurement. So it makes the real CuCl, CuBr and CuI unstable, and halides with less Cu too stable.", "r²SCAN+rVV10 puts Cu's and Ag's filled d levels too high, so such a compound's gap is typically 0.6 to 1.1 eV too narrow, and can close."], "caution": "Some of these results are doubtful; see the notes after them.", "structure": {"cell": {"a": 7.154, "b": 9.301, "c": 9.389, "alpha": 62.84, "beta": 73.41, "gamma": 85.67}, "sites": [["N", "2i", 0.114, 0.4175, 0.2082], ["N", "2i", 0.2884, 0.7089, 0.9968], ["H", "2i", 0.0523, 0.7402, 0.5567], ["H", "2i", 0.0673, 0.9659, 0.6275], ["H", "2i", 0.1026, 0.077, 0.0829], ["H", "2i", 0.2826, 0.3396, 0.8777], ["H", "2i", 0.3556, 0.9379, 0.9569], ["H", "2i", 0.3999, 0.172, 0.4544], ["H", "2i", 0.4349, 0.5561, 0.7217], ["H", "2i", 0.4399, 0.973, 0.3349], ["Cu", "2i", 0.134, 0.6101, 0.2419], ["Cu", "2i", 0.1799, 0.4584, 0.5274], ["C", "2i", 0.0126, 0.1479, 0.2794], ["C", "2i", 0.0198, 0.2733, 0.3191], ["C", "2i", 0.1075, 0.1718, 0.1186], ["C", "2i", 0.2072, 0.3196, 0.0034], ["C", "2i", 0.2077, 0.441, 0.0509], ["C", "2i", 0.3081, 0.6019, 0.9345], ["C", "2i", 0.3762, 0.8569, 0.9002], ["C", "2i", 0.4182, 0.6427, 0.7711], ["C", "2i", 0.4893, 0.2036, 0.3282], ["C", "2i", 0.4894, 0.9061, 0.7368], ["Cl", "2i", 0.1076, 0.2136, 0.7182], ["Cl", "2i", 0.3611, 0.6752, 0.3534]], "relaxed_in": "r²SCAN+rVV10", "starting_structure": "a measured one from the Crystallography Open Database"}, "values": {"electron_mass_mₑ": 9.9, "electron_masses_by_direction_mₑ": {"at 17° from a": 6.8, "at 12° from b": 8.8, "normal to the ab plane": 24}, "electron_density_of_states_mass_mₑ": 9.1, "effective_density_of_conduction_states_at_300_K_per_cm3": 6.9e+20, "conduction_bottom_at": "near k = (0.05, 0.57, 0.32)", "distance_to_the_next_conduction_band_eV": 0.03, "hole_mass_mₑ": "over 50", "hole_masses_by_direction_mₑ": {"at 6° from [11−1]": 45, "at 3° from [011]": "over 50", "at 21° from [1−11]": "over 50"}, "hole_density_of_states_mass_mₑ": 18, "effective_density_of_valence_states_at_300_K_per_cm3": 1.9e+21, "valence_top_at": "Γ", "distance_to_the_next_valence_band_eV": 0.15}, "ground_state": {"method": "r²SCAN+rVV10", "program": "dft", "energy_above_hull_meV_per_atom": 243, "magnetic_order": "none"}, "notes_on_the_results": {"notes": ["Holes, whose edge lies at Γ: 44.7 mₑ at 6° from [11−1], 100 at 3° from [011] and 350 at 21° from [1−11], with a harmonic mean of 85. Their density-of-states mass, with all bands and valleys, is 18.0 mₑ. At the edge's own wavevector, the next band lies 0.22 eV lower. Among the states within 0.1 eV of the edge, that vertical distance falls to about 0.15 eV.", "The gap of these bands, 1.34 eV, is well under HSE06's with spin–orbit coupling, 2.52, so their edges may be other states than the real ones, or have other shapes.", "The remaining notes are on the crystal's structure and ground state.", "Its volume ends 7% smaller than in the measured structure from which it began. The calculation leaves out thermal and zero-point expansion."], "on_the_method": {"known_error": "We have no test on crystals of molecules or on bands as narrow as its electrons' and holes', whose masses depend strongly on the functional, and whose real carriers often hop as small polarons."}}, "run_times": {"this_property": ["r²SCAN+rVV10 single point with band energies, 5 runs (48 atoms, 24 k-points): from 8 s (bands at 2 k-points) to 41 s (bands at 308 k-points) on 16 vCPUs (AMD EPYC), summing to 2.3 min.", "BoltzTraP2, band interpolation and Boltzmann transport (48 atoms, 4 bands, 329 irreducible k-points): 4 s on 4 vCPUs (Intel Xeon).", "Together these used 37 vCPU-minutes."]}}